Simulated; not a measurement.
{"formula": "Bi2W2O9", "space_group": "Pbcn", "property": "Bader charges", "method": {"name": "r²SCAN, with Bader's analysis of the density", "program": "our DFT code", "known_error": "In our tests on over 100 crystals, our DFT code's and VASP's mean charges of an element differed by 0.01 e in the median, and by about 0.3 e at most, in perchlorates, where our DFT code's match a calculation with all the electrons."}, "notes": ["Sites are numbered by element in the order of the structure's list, and are given only where an element's atoms differ by 0.05 e or more.", "A Bader charge is not an oxidation state: in a salt it's usually smaller, and in an alloy it also counts how the atoms share the space.", "Our own script averages the atoms' charges, and gives any maximum of the density on a bond between two like atoms of a non-metal or metalloid to those atoms.", "The values leave out spin–orbit coupling."], "values": {"mean_charges_e": {"Bi": 2.01, "W": 3.14, "O": -1.14}, "charges_of_unlike_sites_e": {"O1": -1.11, "O2": -1.06, "O3": -1.12, "O4": -1.18, "O5": -1.24}, "mean_basin_volumes_Å3": {"Bi": 18.2, "W": 9.0, "O": 13.5}}, "structure": {"cell": {"a": 23.836, "b": 5.436, "c": 5.458}, "sites": [["Bi", "8d", 0.1963, 0.2282, 0.1342], ["W", "8d", 0.0764, 0.2543, 0.6666], ["O", "4c", 0, 0.6911, 0.25], ["O", "8d", 0.0655, 0.0424, 0.4254], ["O", "8d", 0.0879, 0.4694, 0.9937], ["O", "8d", 0.1515, 0.1809, 0.7268], ["O", "8d", 0.2498, 0.012, 0.4141]], "relaxed_in": "r²SCAN", "starting_structure": "a measured one from the Crystallography Open Database"}, "ground_state": {"method": "r²SCAN", "program": "our DFT code", "energy_above_hull_meV_per_atom": 0, "magnetic_order": "none"}, "notes_on_the_results": {"notes": ["The remaining notes are on the crystal's structure and ground state.", "The crystal's relaxation began in space group Pna2_1 with 52 atoms in the primitive cell, and ended within 0.03 Å of the higher symmetry of space group Pbcn.", "Without spin–orbit coupling, a wide gap in r²SCAN of an oxide of Bi is typically within about 10% of the measured edge of absorption."]}, "run_times": {"this_property": ["Our DFT code, r²SCAN single point with Bader charges (52 atoms, 50 k-points): 38 s on 16 vCPUs (AMD EPYC)."]}}